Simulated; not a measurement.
{"formula": "La3SbS6", "space_group": "Cmc2_1", "property": "point defect", "of": {"defect": "Sb on S's site", "site": ["S", "8b", 0.162, 0.2412, 0.7846]}, "method": {"name": "DD-RSH-CAM supercell at one k-point, with the atoms held where r²SCAN+rVV10 left them after a search in PBEsol, and corrected for its size", "program": "VASP 6.6.1, with our DFT code for the band gap and the permittivities, and pydefect 0.10.1 for the correction"}, "notes": ["Only the nearest neighbours are listed, so longer bonds may be left out.", "The remaining notes are on the crystal's structure and ground state.", "The gap in r²SCAN+rVV10 is typically 20 to 30% too narrow, by our tests."], "caution": "Some of these results are doubtful; see the notes after them.", "values": {"host_band_gap_eV": 2.18, "stable_charges": [3, 1, -1], "further_charges_may_be_stable": true, "transition_levels": [{"charges": "+3/+1", "above_valence_band_eV": 0.65, "below_conduction_band_eV": 1.53}, {"charges": "+1/-1", "above_valence_band_eV": 1.27, "below_conduction_band_eV": 0.92}]}, "structure": {"cell": {"a": 11.065, "b": 13.846, "c": 7.078}, "sites": [["La", "4a", 0, 0.0998, 0], ["La", "8b", 0.186, 0.3979, 0.0814], ["Sb", "4a", 0, 0.326, 0.6091], ["S", "4a", 0, 0.2699, 0.2306], ["S", "4a", 0, 0.4849, 0.8358], ["S", "8b", 0.162, 0.2412, 0.7846], ["S", "8b", 0.1638, 0.024, 0.2892]], "relaxed_in": "r²SCAN+rVV10", "starting_structure": "a calculated one from the Alexandria database"}, "ground_state": {"method": "r²SCAN+rVV10", "program": "our DFT code", "energy_above_hull_meV_per_atom": 49, "magnetic_order": "none"}, "notes_on_the_results": {"notes": ["Charges from +3 to −1 were calculated, in a supercell of 60 atoms whose images lie 11.3 Å apart. There, at one mean-value k-point, away from Γ, VASP relaxed 18 defect structures with PBEsol, and then, with r²SCAN+rVV10, the best at each charge that the defect held. A relaxation stops, often at its first step in the second functional, once it is predicted to gain under 4 meV more in the first or 8 meV in the second, and that gain is counted. One that runs out of steps may have up to 50 meV left. The size correction (after Kumagai and Oba) uses a static permittivity of 14 to 35 by axis. Of two sites it is on the one that is lowest at a charge of −1, by 0.02 eV in PBEsol. Its other charges were started only there, and on another site its levels may differ. Of the four sites that S has, only three were calculated.", "VASP then ran DD-RSH-CAM on five of the defect's structures and on the perfect cell, with the atoms held. Those are the states that were stable in r²SCAN or might become so, and the hybrid hasn't tested any other charge. The valence-band top is the perfect cell's highest level, moved by r²SCAN's step from its k-point to the true top, and the gap of 2.2 eV is DD-RSH-CAM's by our DFT code. These values leave out spin–orbit coupling, which narrows the ground state's gap by 0.02 eV. DD-RSH-CAM's share of exact exchange falls from 100% at short range to 14% at long range, which is the inverse of the crystal's electronic permittivity, and is half way between at 0.4 Å.", "As the Fermi level rises through the gap, the defect's charge goes from +3 to +1, then −1. (+3/+1) lies 0.65 eV above the valence-band top and 1.53 eV below the conduction-band bottom. It takes more than one electron at once (negative U), and there the charge +2 lies 0.26 eV higher. (+1/−1) lies 1.27 eV above the valence-band top and 0.92 eV below the conduction-band bottom. It takes more than one electron at once, but there the charge 0 lies 0.06 eV higher, so near that a negative U isn't shown.", "Counting from the valence-band top, the study from r²SCAN+rVV10's energies, in HSE06's gap of 2.0 eV, has (+3/+1) at 0.30 eV; (+1/−1) at 1.04 eV. That puts (+3/+1) 1.68 eV and (+1/−1) 0.95 eV below HSE06's conduction-band bottom.", "At a charge of −1, it has 1 Sb at 2.72 Å and 3 La at 3.14 to 3.56 Å, where S had 1 Sb at 2.48 Å and 3 La at 2.93 to 3.06 Å, and lies 0.5 Å off the site. At a charge of +1, it has 1 S at 2.50 Å and 1 Sb at 2.90 Å, where S had 1 Sb at 2.48 Å and 3 La at 2.93 to 3.06 Å (of which 3 La are now 3.32 to 4.41 Å away), and lies 1.2 Å off the site. At a charge of +3, it has 3 S at 2.57 to 2.92 Å and 1 La at 3.10 Å, where S had 1 Sb at 2.48 Å and 3 La at 2.93 to 3.06 Å (of which 2 La are now 3.38 to 3.59 Å away and 1 Sb is now 3.27 Å away), and lies 1.7 Å off the site, and one Sb atom has moved 0.8 Å towards the defect's site.", "At a charge of +3, DD-RSH-CAM leaves a force of 0.8 eV/Å, net of any in the perfect cell, on an atom, so that state might gain up to some tenths of an eV by relaxing.", "It didn't settle on every site, so a lower one may have been missed. Much of the conduction-band bottom lies on La, whose 4f levels r²SCAN+rVV10 misplaces, so the defect's levels are less sure than usual.", "In the study in r²SCAN, the last hole at a charge of +3 is bound hardly more deeply, if at all, than one that traps itself in the perfect crystal, which gains 0.36 eV with its self-interaction avoided. So it may belong or pass to the host, and that charge may not be stable."], "on_the_method": {"known_error": "This sort of defect wasn't checked systematically, but donors' levels deeper than 0.1 eV were 0.4 eV from measured ones on average, and anion vacancies' 0.2 eV."}}, "run_times": {"this_property": ["Our DFT code, r²SCAN DFPT permittivity and Born charges with their ground state (20 atoms, 32 k-points, further k-points of its own for the field's response): 2.0 min on 4 vCPUs (Intel Xeon Platinum 8488C).", "Our DFT code, RPA@r²SCAN dielectric matrix at one q-point with its ground state (20 atoms, 2 k-points, 2,262 empty bands, 100 eV screening cutoff): 93 s on 16 vCPUs (AMD EPYC).", "Our DFT code, DD-RSH-CAM single point (20 atoms, 16 k-points): 1.9 min on 16 vCPUs (AMD EPYC).", "Our DFT code, DD-RSH-CAM's screened stand-in single point with band energies (20 atoms, 16 k-points, bands at 4 k-points): 4.3 min on 16 vCPUs (Intel Xeon).", "Our DFT code, r²SCAN single point (20 atoms, 16 k-points): 22 s on 4 vCPUs (AMD EPYC).", "Our DFT code, r²SCAN single point (20 atoms, 90 k-points): 33 s on 16 vCPUs (Intel Xeon).", "Our DFT code, r²SCAN single point with band energies, 2 runs (20 atoms, 16 k-points): 20 s (bands at 40 k-points) and 33 s (bands at 48 k-points) on 16 vCPUs (AMD EPYC).", "Our DFT code, HSE06 single point with band energies (20 atoms, 16 k-points, bands at 4 k-points): 3.6 min on 16 vCPUs (AMD EPYC).", "Our DFT code, r²SCAN single point with band energies (20 atoms, 36 k-points, bands at 4 k-points): 49 s on 4 vCPUs (Intel Xeon).", "Our DFT code, r²SCAN DFPT Γ-point phonons, permittivity and Born charges with their ground state (20 atoms, 32 k-points, further k-points of its own for the field's response): 68 s on 16 vCPUs (AMD EPYC).", "pydefect, finite-size charge corrections, 23 runs: 2 to 3 s each on 4 vCPUs (AMD EPYC), summing to 54 s.", "Its runs, timed or not, include those on the perfect crystal, and the semilocal search for the defect's structures."]}}